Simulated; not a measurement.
{"formula": "Ba4AlBi4", "space_group": "P4_2/nmc", "property": "relaxed structure and formation energy", "method": {"name": "r²SCAN+rVV10", "program": "our DFT code"}, "notes": ["A learned potential took the relaxation's first steps, and DFT finished it. No distortion of lower symmetry was looked for, except any that an order of spins or orbitals brings, so the crystal may be unstable against one.", "The hull is built from a list of measured and predicted phases of these elements, in the same method. Most of those were relaxed by a learned potential and then loosely by DFT, which in a few left the potential's cell as it was.", "Without spin–orbit coupling, which lowers free atoms of Tl, Pb, Bi and Po, the cohesive energy is too high.", "The states at the Fermi level are averaged over about 0.1 eV.", "The formation energy is relative to bcc Ba, fcc Al and rhombohedral Bi.", "Our list of phases has no other structure of this formula, so none was compared."], "caution": "Some of these results are doubtful; see the notes after them.", "values": {"formation_energy_eV_per_atom": -0.968, "energy_above_hull_meV_per_atom": 43, "cohesive_energy_eV_per_atom": 3.51, "band_gap_eV": 0.0, "states_at_fermi_level_per_eV_per_atom": 0.6, "unenhanced_sommerfeld_coefficient_mJ_per_K2_per_mol_of_atoms": 1.4, "density_g_per_cm3": 6.3, "volume_Å3_per_atom": 41.38, "magnetic_order": "none", "formation_energy_with_spin_orbit_eV_per_atom": -0.987, "band_gap_with_spin_orbit_eV": 0.0, "states_at_fermi_level_with_spin_orbit_per_eV_per_atom": 0.42, "dimensions_of_bonding": 3, "is_polar": false, "nearest_neighbours_Å": {"Al–Bi": 2.79, "Ba–Al": 3.46}, "neighbours": {"Ba": "1 Al at 3.46 Å and 6 Bi (3 at 3.60, 2 at 3.63 and 1 at 3.72 Å)", "Al": "4 Bi at 2.79 Å and 4 Ba at 3.46 Å", "Bi": "1 Al at 2.79 Å and 6 Ba (3 at 3.60, 2 at 3.63 and 1 at 3.72 Å)"}, "lowest_mixture_of_other_formulas": [{"formula": "Ba3AlBi3", "space_group": "Cmce", "share_of_atoms": 0.778, "formation_energy_eV_per_atom": -0.984, "structure_is_by_analogy": true}, {"formula": "Ba11Bi10", "space_group": "Immm", "share_of_atoms": 0.179, "formation_energy_eV_per_atom": -1.142, "structure_is_by_analogy": true}, {"formula": "Ba2Bi3", "space_group": "Immm", "share_of_atoms": 0.043, "formation_energy_eV_per_atom": -0.952, "structure_is_from": "the Materials Project"}], "energy_above_that_mixture_meV_per_atom": 43}, "structure": {"origin_choice": 2, "cell": {"a": 10.108, "c": 7.29}, "sites": [["Ba", "8g", 0.25, 0.0142, 0.5524], ["Al", "2a", 0.75, 0.25, 0.75], ["Bi", "8g", 0.25, 0.5168, 0.0444]], "relaxed_in": "r²SCAN+rVV10", "before_relaxation": {"source": "a calculated one from the Alexandria database", "space_group": "P4_2/nmc", "origin_choice": 2, "cell": {"a": 10.24, "c": 7.37}, "sites": [["Ba", "8g", 0.25, 0.0131, 0.5502], ["Al", "2a", 0.75, 0.25, 0.75], ["Bi", "8g", 0.25, 0.5164, 0.0433]]}}, "notes_on_the_results": {"notes": ["The values with spin–orbit coupling rest on a further run, with no atom moved. All the others leave it out. In our tests on six compounds, our DFT code and VASP differed by 0.01 eV per atom on average in the coupling's effect on the formation energy. The coupling's change in the states at the Fermi level is only rough, above all near a band's edge, since its tetrahedra aren't corrected for the bands' curvature.", "No lower state came from starting with parallel or opposed spins.", "Spin–orbit coupling's change in the states at the Fermi level is so large that it may come from a sharp peak in the density of states, and is then unreliable."], "on_the_method": {"known_error": "On compounds with a large volume per atom in our tests, it missed measured formation enthalpies by 0.06 eV per atom and volumes by 1.7% on average. Its competing phases and elements may have used any of our builds. Put on one zero, their energies agreed within 0.13 meV per atom in nine of ten, but about one magnetic run in fifty ended in another state."}}, "run_times": {"relaxation_and_ground_state": ["The learned potential PET-MAD, first guess at the structure, which DFT may not use (18 atoms): 13 s on 4 vCPUs (AMD EPYC).", "Our DFT code, r²SCAN+rVV10 single point, 8 runs (18 atoms, spin-polarised): from 11 s to 24 s (both of those: 54 k-points, light settings) on 16 vCPUs, summing to 2.0 min.", "Our DFT code, r²SCAN+rVV10 single point (18 atoms, 54 k-points, light settings): 12 s on 4 vCPUs (AMD EPYC).", "Our DFT code, r²SCAN+rVV10 relaxation, 2 runs (18 atoms): 17 s (54 k-points, 5 steps) and 18 s (175 k-points, 2 steps) on 16 vCPUs (AMD EPYC).", "Our DFT code, r²SCAN+rVV10 single point with band energies (18 atoms, 72 k-points, bands at 60 k-points): 24 s on 16 vCPUs (AMD EPYC).", "Our DFT code, r²SCAN+rVV10 single point with density of states (18 atoms, 36 k-points, 288-point k-mesh for the density of states): 19 s on 16 vCPUs (AMD EPYC).", "Our DFT code, r²SCAN+rVV10+SOC single point with density of states (18 atoms, 36 k-points, 288-point k-mesh for the density of states): 36 s on 16 vCPUs (AMD EPYC).", "Together these used 64 vCPU-minutes."]}}